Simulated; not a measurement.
{"formula": "Al2O3", "space_group": "Pna2_1", "property": "point defect", "of": {"defect": "Si on Al's site", "site": ["Al", "4a", 0.177, 0.3476, 0.2007]}, "method": {"name": "HSE06 supercell at one k-point, with the atoms held where r²SCAN left them after a search in PBEsol, and corrected for its size", "program": "VASP 6.6.1, with our DFT code for the band gap and the permittivities, and pydefect 0.10.1 for the correction", "known_error": "Twenty donors' levels were 0.13 eV from measured ones on average, but the eight deeper than 0.1 eV were 0.3 off and the worst 1.2."}, "notes": ["Only the nearest neighbours are listed, so longer bonds may be left out.", "The remaining notes are on the crystal's structure and ground state.", "A real form can lie above another if it is made at high pressure or temperature. DFT can also misrank two forms, as r²SCAN puts rutile above anatase, and hcp Co above bcc.", "The gap in r²SCAN is typically 20 to 30% too narrow, by our tests."], "caution": "Some of these results are doubtful; see the notes after them.", "structure": {"cell": {"a": 4.837, "b": 8.312, "c": 8.937}, "sites": [["Al", "4a", 0.1732, 0.0305, 0], ["Al", "4a", 0.1837, 0.66, 0.0098], ["Al", "4a", 0.1861, 0.346, 0.7881], ["Al", "4a", 0.177, 0.3476, 0.2007], ["O", "4a", 0.0204, 0.8243, 0.1288], ["O", "4a", 0.0216, 0.4881, 0.6353], ["O", "4a", 0.0186, 0.1685, 0.1411], ["O", "4a", 0.1567, 0.6686, 0.3742], ["O", "4a", 0.157, 0.999, 0.4054], ["O", "4a", 0.1567, 0.3388, 0.3997]], "relaxed_in": "r²SCAN", "starting_structure": "a measured one from the Crystallography Open Database"}, "values": {"host_band_gap_eV": 7.0, "stable_charges": null, "transition_levels": [{"charges": "+1/-1", "above_valence_band_eV": null, "below_conduction_band_eV": null}]}, "ground_state": {"method": "r²SCAN", "program": "our DFT code", "energy_above_hull_meV_per_atom": 25, "magnetic_order": "none"}, "notes_on_the_results": {"notes": ["Charges from +1 to −1 were calculated, in a supercell of 80 atoms whose images lie 9.6 Å apart. There, at one mean-value k-point, away from Γ, VASP relaxed twelve defect structures with PBEsol, and then, with r²SCAN, the best at each charge that the defect held. A relaxation stops, often at its first step in the second functional, once it is predicted to gain under 4 meV more in the first or 8 meV in the second, and that gain is counted. One that runs out of steps may have up to 50 meV left. The size correction (after Kumagai and Oba) uses a static permittivity of 11.0 to 11.5 by axis. Of three sites it is on the one that is lowest at a charge of +1, by 0.19 and 0.30 eV in PBEsol. Its other charges were started only there, and on another site its levels may differ. Of the four sites that Al has, only three were calculated.", "VASP then ran HSE06 on two of the defect's structures and on the perfect cell, with the atoms held. Those are the states that were stable in r²SCAN or might become so, and the hybrid hasn't tested any other charge. The valence-band top is the perfect cell's highest level, moved by r²SCAN's step from its k-point to the true top, and the gap of 7.0 eV is HSE06's by our DFT code.", "As the Fermi level rises through the gap, the defect's charge seems to go from +1 to −1. (+1/−1) isn't settled: at a charge of 0, the search for a trapped electron found only one that has at most a quarter of its orbital on any one atom, and whose depth this method can't give. Such a carrier can still be a small polaron that one atom shares with its neighbours. By r²SCAN or r²SCAN+rVV10, with the self-interaction taken out, most that we examined had over two thirds of their orbital on seven atoms. Whatever that state's energy, the charges +1 and −1 cross 6.22 eV above the valence-band top and 0.77 eV below the conduction-band bottom, so the donor level is at least that deep. The charge of −1 may not be stable at all, since the state at a charge of 0 may lie lower.", "Counting from the valence-band top, the study from r²SCAN's energies, in the same gap, has (+1/−1) unsettled at 6.31 eV. Not all of that study's levels are settled.", "At a charge of +1, it has 4 O at 1.65 Å, where Al had 4 O at 1.74 to 1.78 Å. At a charge of −1, it has 3 O at 1.69 to 1.80 Å, where Al had 4 O at 1.74 to 1.78 Å (of which 1 O is now 2.73 Å away), and one O atom has moved 1.1 Å away from the defect's site.", "HSE06 often makes so wide a gap too narrow, by a few tenths of an eV or, in the widest, by over 2 eV, so levels may lie further from one edge or both than is given, and one just inside the true gap may be missed.", "The remaining notes are on the crystal's structure and ground state.", "The crystal lies 25 meV per atom above another structure of this formula, a measured one (COD 2300448) in space group R-3c."]}, "run_times": {"this_property": ["Our DFT code, r²SCAN single point (40 atoms, 24 k-points): 17 s on 4 vCPUs (AMD EPYC).", "Our DFT code, HSE06 single point (40 atoms, 16 k-points): 67 s on 16 vCPUs (AMD EPYC).", "Our DFT code, r²SCAN single point with band energies (40 atoms, 54 k-points, bands at 4 k-points): 10 s on 16 vCPUs (AMD EPYC).", "Our DFT code, r²SCAN DFPT Γ-point phonons, permittivity and Born charges with their ground state (40 atoms, 24 k-points, further k-points of its own for the field's response): 94 s on 16 vCPUs (AMD EPYC).", "pydefect, finite-size charge corrections, 21 runs: 1 to 3 s each on 4 vCPUs, summing to 43 s.", "Its runs, timed or not, include those on the perfect crystal, and the semilocal search for the defect's structures."]}}